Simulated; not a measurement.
{"formula": "CaPdZn", "space_group": "Pnma", "property": "orbital make-up of the electronic states", "method": {"name": "r²SCAN, with Löwdin's projections of the states", "program": "our DFT code", "known_error": "In our tests on 61 crystals, our DFT code and VASP agreed within 0.05 eV on a centre and 1 point on a share nine times in ten, but another choice of orbitals often changes a share by 10 to 60% of itself, and typically moves a centre by 0.1 eV, or by 0.3 for an early metal's d and 0.7 for a metal's p."}, "notes": ["Our DFT code projects the states on free atoms' orbitals, made orthogonal by Löwdin's method, and our own script averages over energy, so counts and shares are approximate.", "A shell's centre is the mean energy of the middle 80% of its filled states, over all its element's atoms, and its marks are the means around their 10% and 90% points. Its count includes its share of the bonds, so a formally empty shell has one too.", "In our tests against measurement (in arXiv:1505.05245 and arXiv:2007.11150), r²SCAN put the d states of Zn and Cd 1.6 to 3.2 eV too high.", "Energies are from the Fermi level, and states are counted down to −12 eV, or −17 for Zn 3d. A shell may have gaps between its marks, so its centre is a mean and needn't be a level. Weight in a distant band can pull a mark far out, and the centre too.", "Densities of states are of both spins, and are converged to about 5%, except beside narrow peaks and in dips. Those at the Fermi level are averaged over about 0.1 eV, so beside a steep edge they take in its tail.", "The empty d shell of Ca is projected on for the shares, and not for the counts.", "The d shell of Ca is wide enough to take in part of the neighbours' states, so its weight at the Fermi level can be too high."], "caution": "Some of these results are doubtful; see the notes after them.", "values": {"filled_shells": {"Pd 4d": {"electrons_per_atom": 9.7, "centre_eV": -3.11, "lower_mark_eV": -4.1, "upper_mark_eV": -2.4}, "Zn 3d": {"electrons_per_atom": 10.0, "centre_eV": -7.36, "lower_mark_eV": -7.5, "upper_mark_eV": -7.2}}, "states_at_the_fermi_level_per_eV_per_atom": 0.35, "mean_states_per_eV_per_atom_in_ranges_from_the_fermi_level": {"−1.5 to 0 eV": 0.31, "−0.3 to 0 eV": 0.33, "0 to 0.3 eV": 0.41, "0 to 1.5 eV": 0.53}, "shares_at_the_fermi_level_percent": {"Ca 3d": 29, "Pd 4d": 10, "the rest": 60}, "states_at_the_fermi_level_per_eV_per_atom_of_its_element": {"Ca 3d": 0.31, "Pd 4d": 0.11, "Zn 3d": 0.005}}, "structure": {"cell": {"a": 7.127, "b": 4.401, "c": 7.628}, "sites": [["Ca", "4c", 0.0099, 0.25, 0.1935], ["Pd", "4c", 0.2975, 0.25, 0.9012], ["Zn", "4c", 0.1698, 0.25, 0.5801]], "relaxed_in": "r²SCAN", "starting_structure": "a calculated one from the Materials Project"}, "ground_state": {"method": "r²SCAN", "program": "our DFT code", "energy_above_hull_meV_per_atom": 0, "magnetic_order": "none"}, "notes_on_the_results": {"notes": ["Within 1.5 eV of the Fermi level the density of states, per eV and atom and averaged over about 0.1 eV, is highest (0.63) at +0.85 eV. Within 1.5 eV of the Fermi level it is lowest (0.27) at −0.40 eV.", "The rest of the states lies in shells that aren't named, such as most elements' outer s, or in no orbital, as between the atoms. At the Fermi level it is so large that the named shells are a poor description. Most metals' empty p shells aren't projected on, so their neighbours' counts and shares take in part of that weight."]}, "run_times": {"this_property": ["Our DFT code, r²SCAN single point with density of states, 2 runs (12 atoms, 200 k-points, 1,215-point k-mesh for the density of states): 21 to 29 s each on 16 vCPUs (AMD EPYC).", "Of these, the runs added for the analysis of the shells (methods run: r²SCAN) used 5.6 vCPU-minutes.", "Of these, the runs added for the analysis of the Fermi level (methods run: r²SCAN) used 7.7 vCPU-minutes.", "A calculation may also rest on runs that weren't added for it."]}}